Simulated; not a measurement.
{"formula": "Pb5S2I6", "space_group": "C2/m", "property": "an insulator's quasiparticle gap, with spin–orbit coupling", "method": {"name": "G₀W₀ with spin–orbit coupling, starting from the crystal as relaxed in r²SCAN+rVV10", "program": "dft", "run_in": "G₀W₀ with spin–orbit coupling", "as_run": ["G₀W₀ from r²SCAN, by the DFT code, on the structure that r²SCAN+rVV10 relaxed in the DFT code, with the screening's full dependence on frequency and without phonons. Each band edge is then moved as spin–orbit coupling moves it in r²SCAN."], "by_quantity": ["band gap, least direct gap: G₀W₀ from r²SCAN, plus r²SCAN's shift by spin–orbit coupling"], "in_general": "One step of many-body perturbation theory corrects the band edges, usually r²SCAN's. With elements beyond Ni, each then moves as spin–orbit coupling moves it in r²SCAN. Excitons and phonons are left out. On 23 heavy-atom crystals it missed measured gaps by 0.2 eV on average and 0.9 at worst, mostly too wide. Beyond those, CsF's was 0.8 too narrow. Copper's filled d levels make gaps about 1 eV too narrow, probably partly because our basis is incomplete. The DFT code calculates the quasiparticle levels, and r²SCAN's with and without the coupling. Our own scripts extrapolate the first in plane waves and k-points, interpolate them onto the crystal's denser bands, and add the coupling's effect.", "caveats": ["No parameter was fitted to measurement, but r²SCAN is G₀W₀'s usual start here because it came nearest to measured gaps in tests, which may have included this crystal."]}, "notes": ["G₀W₀ from r²SCAN, by the DFT code, on the structure that r²SCAN+rVV10 relaxed in the DFT code, with the screening's full dependence on frequency and without phonons. Each band edge is then moved as spin–orbit coupling moves it in r²SCAN."], "caution": "Some of these results are doubtful; see the notes after them.", "values": {"band_gap_by_G₀W₀_plus_r²SCAN's_shift_by_spin–orbit_coupling_in_eV": 2.27, "least_direct_gap_by_G₀W₀_plus_r²SCAN's_shift_by_spin–orbit_coupling_in_eV": 2.32, "excess_of_the_least_direct_gap_over_the_band_gap_by_G₀W₀_plus_r²SCAN's_shift_by_spin–orbit_coupling_in_eV": 0.05}, "structure": {"cell": {"a": 14.4, "b": 4.451, "c": 14.642, "beta": 98.04}, "sites": [["Pb", "2a", 0, 0, 0], ["Pb", "4i", 0.127, 0, 0.4637], ["Pb", "4i", 0.216, 0, 0.7606], ["S", "4i", 0.281, 0, 0.5951], ["I", "4i", 0.1193, 0, 0.2036], ["I", "4i", 0.3633, 0, 0.0645], ["I", "4i", 0.4268, 0, 0.3557]], "relaxed_in": "r²SCAN+rVV10", "starting_structure": "a measured one from the Crystallography Open Database"}, "notes_on_the_results": {"notes": ["Band gap in G₀W₀, with spin–orbit coupling: 2.27 eV, indirect, from the zone-boundary point k = (1, 0, 0) to the zone-boundary point k = (1, 0, −0.5). At their nearest, the two edges' k-points lie 0.22 Å⁻¹ apart. The least direct gap is 2.32 eV, at the zone-boundary point k = (1, 0, 0). Here k is in the reciprocal axes of the conventional cell. Without the coupling the band gap is 2.79 eV, and direct. The steps and the error that follow are of that gap.", "In r²SCAN without rVV10, G₀W₀'s two edge states lie 2.12 eV apart. With bare exact exchange in place of r²SCAN's exchange and correlation they would lie 7.5 eV apart, so screening takes back 4.8 eV. The quasiparticles' weights Z are 0.76 at the top and 0.80 at the bottom.", "Convergence: 15 k-points, with the screening and the empty bands cut off at 100 eV, give an unconverged 2.66 eV. Extrapolating the mesh, from 5 and 15 points, changes that by −0.02 eV. Extrapolating the basis, by runs with harder PAW files and cutoffs of up to 260 eV on a coarser mesh, and by a remainder that is fitted to higher cutoffs in small cells, changes it by +0.14 eV. An edge lies between the mesh's points, where the correction is interpolated. The numerical error is about ±0.08 eV, mostly from the basis."], "on_the_method": {"caveats": ["An edge lies between the mesh's points, where the correction is interpolated. The numerical error is about ±0.08 eV, mostly from the basis."], "uncertainty_of_the_calculation": {"band gap": "0.08 eV"}}}, "run_times": {"this_calculation": ["G₀W₀@r²SCAN quasiparticle energies with their ground state, 3 runs (13 atoms): from 22 s (3 k-points, 1,147 bands, 100 eV screening cutoff) to 44 s (5 k-points, 1,147 bands, 100 eV screening cutoff) on 4 vCPUs (Intel Xeon), summing to 1.8 min.", "G₀W₀@r²SCAN quasiparticle energies with their ground state, 2 runs (13 atoms): 35 s (15 k-points, 1,147 bands, 100 eV screening cutoff) and 99 s (3 k-points, 2,348 bands, 165 eV screening cutoff) on 16 vCPUs (Intel Xeon).", "G₀W₀@r²SCAN quasiparticle energies with their ground state (13 atoms, 3 k-points, 4,535 bands, 260 eV screening cutoff): 1.9 min on 60 vCPUs (AMD EPYC).", "r²SCAN+rVV10 single point with band energies (13 atoms, 24 k-points, bands at 4 k-points): 9 s on 4 vCPUs (Intel Xeon).", "r²SCAN single point, 2 runs (13 atoms): 9 s (24 k-points) and 20 s (80 k-points) on 4 vCPUs (AMD EPYC).", "r²SCAN single point with band energies (13 atoms, 24 k-points, bands at 63 k-points): 8 s on 16 vCPUs (AMD EPYC).", "r²SCAN single point with band energies (13 atoms, 24 k-points, bands at 10 k-points): 10 s on 4 vCPUs (AMD EPYC).", "r²SCAN+SOC single point with band energies (13 atoms, 24 k-points, with a search for the band edges over many further k-points): 16 s on 16 vCPUs (AMD EPYC).", "Together these used 2.8 vCPU-hours."]}}